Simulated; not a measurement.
{"formula": "Sr2Pt7In12", "space_group": "P-6", "property": "relaxed structure and formation energy", "method": {"name": "r²SCAN", "program": "our DFT code", "known_error": "On alloys and other crystals with few anions or none in our tests, it missed measured formation enthalpies by 0.05 eV per atom and volumes by 1.5% on average. Its competing phases and elements may have used any of our builds. Put on one zero, their energies agreed within 0.13 meV per atom in nine of ten, but about one magnetic run in fifty ended in another state."}, "notes": ["A learned potential took the relaxation's first steps, and DFT finished it. No distortion of lower symmetry was looked for, except any that an order of spins or orbitals brings, so the crystal may be unstable against one.", "The values with spin–orbit coupling rest on a further run, with no atom moved. All the others leave it out. In our tests on six compounds, our DFT code and VASP differed by 0.01 eV per atom on average in the coupling's effect on the formation energy.", "The hull is built from a list of measured and predicted phases of these elements, in the same method. Most of those were relaxed by a learned potential and then loosely by DFT, which in a few left the potential's cell as it was.", "In our tests the cohesive energies of 22 transition metals missed by 0.4 eV per atom on average, and a compound carries its elements' errors in proportion.", "The states at the Fermi level are averaged over about 0.1 eV.", "A label such as Sr1 counts that element's sites, in the structure's order.", "The formation energy is relative to fcc Sr (ferromagnetic in r²SCAN, unlike the real metal; the moments lower that metal by about 8 meV per Sr atom), fcc Pt and tetragonal In.", "Our list of phases has no other structure of this formula, so none was compared."], "structure": {"cell": {"a": 11.017, "c": 4.333}, "sites": [["Sr", "1a", 0, 0, 0], ["Sr", "1d", "1/3", "2/3", 0.5], ["Pt", "1e", "2/3", "1/3", 0], ["Pt", "3j", 0.0501, 0.4506, 0], ["Pt", "3k", 0.252, 0.2287, 0.5], ["In", "3j", 0.1262, 0.7275, 0], ["In", "3j", 0.3807, 0.1874, 0], ["In", "3k", 0.0356, 0.2783, 0.5], ["In", "3k", 0.5396, 0.4247, 0.5]], "relaxed_in": "r²SCAN", "before_relaxation": {"source": "a calculated one from the Alexandria database", "space_group": "P-6", "cell": {"a": 11.099, "c": 4.38}, "sites": [["Sr", "1a", 0, 0, 0], ["Sr", "1d", "1/3", "2/3", 0.5], ["Pt", "1e", "2/3", "1/3", 0], ["Pt", "3j", 0.0504, 0.4515, 0], ["Pt", "3k", 0.2509, 0.2271, 0.5], ["In", "3j", 0.1261, 0.7279, 0], ["In", "3j", 0.3797, 0.1869, 0], ["In", "3k", 0.0358, 0.279, 0.5], ["In", "3k", 0.5393, 0.4243, 0.5]]}}, "values": {"formation_energy_eV_per_atom": -0.67, "energy_above_hull_meV_per_atom": 31, "cohesive_energy_eV_per_atom": 4.11, "band_gap_eV": 0.0, "states_at_fermi_level_per_eV_per_atom": 0.32, "unenhanced_sommerfeld_coefficient_mJ_per_K2_per_mol_of_atoms": 0.74, "density_g_per_cm3": 10.64, "volume_Å3_per_atom": 21.69, "magnetic_order": "none", "formation_energy_with_spin_orbit_eV_per_atom": -0.646, "band_gap_with_spin_orbit_eV": 0.0, "states_at_fermi_level_with_spin_orbit_per_eV_per_atom": 0.33, "dimensions_of_bonding": 3, "is_polar": false, "nearest_neighbours_Å": {"Pt–In": 2.7, "Sr–Pt": 3.43, "Sr–In": 3.45}, "neighbours": {"Sr1": "6 Pt at 3.43 Å and 12 In (6 at 3.61, 3 at 3.63 and 3 at 3.89 Å)", "Sr2": "9 In (6 at 3.45 and 3 at 3.88 Å) and 6 Pt at 3.56 Å", "Pt1": "9 In (3 at 2.73 and 6 at 3.01 Å) [tricapped trigonal prism]", "Pt2": "7 In at 2.73 to 2.86 Å and 2 Sr at 3.56 Å", "Pt3": "7 In at 2.70 to 2.86 Å and 2 Sr at 3.43 Å", "In1": "4 Pt (1 at 2.73, 1 at 2.78 and 2 at 2.80 Å), 3 In (1 at 3.10 and 2 at 3.13 Å) and 3 Sr (2 at 3.45 and 1 at 3.89 Å) [2 more In at 3.55 Å]", "In2": "4 Pt (2 at 2.73 and 2 at 2.75 Å), 7 In at 3.05 to 3.41 Å and 1 Sr at 3.63 Å", "In3": "4 Pt (1 at 2.70, 2 at 2.83 and 1 at 2.86 Å), 5 In (2 at 3.05, 2 at 3.13 and 1 at 3.18 Å) and 3 Sr (2 at 3.61 and 1 at 3.88 Å)", "In4": "5 Pt (1 at 2.80, 2 at 2.86 and 2 at 3.01 Å) and 9 In at 3.17 to 3.63 Å"}, "shortest_distances_of_other_pairs_Å": {"Pt–Pt": 3.75}, "lowest_mixture_of_other_formulas": [{"formula": "Sr4Pt9In13", "space_group": "P-6m2", "share_of_atoms": 0.495, "formation_energy_eV_per_atom": -0.768, "structure_is_by_analogy": true}, {"formula": "PtIn2", "space_group": "Fm-3m", "share_of_atoms": 0.429, "formation_energy_eV_per_atom": -0.608, "structure_is_from": "the Materials Project"}, {"formula": "SrPtIn2", "space_group": "Cmcm", "share_of_atoms": 0.076, "formation_energy_eV_per_atom": -0.8, "structure_is_from": "the Materials Project"}], "energy_above_that_mixture_meV_per_atom": 31}, "notes_on_the_results": {"notes": ["The relaxed crystal is itself among the listed phases, one from Alexandria.", "No lower state came from starting with parallel spins."]}, "run_times": {"relaxation_and_ground_state": ["The learned potential PET-MAD, first guess at the structure, which DFT may not use (21 atoms): 12 s on 4 vCPUs (AMD EPYC).", "Our DFT code, r²SCAN single point, 2 runs (21 atoms): 48 s (24 k-points, spin-polarised) and 52 s (128 k-points, light settings) on 4 vCPUs (Intel Xeon).", "Our DFT code, r²SCAN single point, 3 runs (21 atoms): from 16 s (128 k-points, spin-polarised, light settings) to 26 s (300 k-points) on 16 vCPUs, summing to 64 s.", "Our DFT code, r²SCAN relaxation, 2 runs (21 atoms): 24 s (144 k-points, 6 steps) and 70 s (300 k-points, 5 steps) on 16 vCPUs.", "Our DFT code, r²SCAN single point with band energies (21 atoms, 144 k-points, bands at 78 k-points): 84 s on 16 vCPUs (Intel Xeon).", "Our DFT code, r²SCAN single point with density of states (21 atoms, 63 k-points, 504-point k-mesh for the density of states): 33 s on 16 vCPUs (Intel Xeon).", "Our DFT code, r²SCAN+SOC single point with density of states (21 atoms, 63 k-points, 504-point k-mesh for the density of states): 2.8 min on 16 vCPUs (Intel Xeon).", "Together these used 2.1 vCPU-hours."]}}